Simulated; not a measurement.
{"formula": "Cs2Li2CeSe4", "space_group": "C2/m", "property": "effective masses", "method": {"name": "r²SCAN+rVV10 without spin–orbit coupling or phonons, as the bare bands' conductivity masses, averaged over each edge's carriers at 300 K", "program": "The DFT code and BoltzTraP2 26.3.1"}, "notes": ["A carrier's mass is the harmonic mean over directions.", "The distance to the next band is the least at one k-point, among the states within 0.1 eV of the edge.", "A density-of-states mass gives the effective density of states at 300 K, and can lie under the conductivity mass where a band isn't parabolic.", "Values are capped at 50 mₑ. A heavier mass is only rough, and the interpolation's noise can make it far too light.", "Coordinates of k are in the reciprocal axes of the conventional cell.", "The remaining notes are on the crystal's structure and ground state.", "r²SCAN leaves the 4f electron of trivalent Ce at the Fermi level, which can make an insulator a metal. A partly filled 4f shell has several states in r²SCAN, and a calculation can end in one that is up to 0.1 eV per atom above the lowest."], "caution": "Some of these results are doubtful; see the notes after them.", "values": {"electron_mass_mₑ": "over 50", "electron_masses_by_direction_mₑ": {"along b": 20, "at 2° from c": "over 50", "at 2° from the normal to the bc plane": "over 50"}, "electron_density_of_states_mass_mₑ": 29, "effective_density_of_conduction_states_at_300_K_per_cm3": 3.9e+21, "conduction_bottom_at": "Γ", "distance_to_the_next_conduction_band_eV": 0.0, "hole_mass_mₑ": 1.3, "hole_masses_by_direction_mₑ": {"along a": 0.85, "along b": 1.6, "normal to the ab plane": 2.1}, "hole_density_of_states_mass_mₑ": 1.3, "effective_density_of_valence_states_at_300_K_per_cm3": 3.9e+19, "valence_top_at": "zone-boundary point k = (1, 0, −0.5)", "distance_to_the_next_valence_band_eV": 0.27}, "structure": {"cell": {"a": 15.66, "b": 4.34, "c": 8.169, "beta": 108.72}, "sites": [["Cs", "4i", 0.1392, 0, 0.5629], ["Li", "4i", 0.3196, 0, 0.0138], ["Ce", "2a", 0, 0, 0], ["Se", "4i", 0.1908, 0, 0.1524], ["Se", "4i", 0.4829, 0, 0.2217]], "relaxed_in": "r²SCAN+rVV10", "starting_structure": "a calculated one from the Alexandria database"}, "ground_state": {"method": "r²SCAN+rVV10", "program": "dft", "energy_above_hull_meV_per_atom": 0, "magnetic_order": "none"}, "notes_on_the_results": {"notes": ["The conduction band comes within 0.02 eV of its bottom at the zone-boundary point k = (1, 0, −0.5) too.", "Electrons, whose edge lies at Γ: 20.0 mₑ along b, 680 at 2° from c and 2000 at 2° from the normal to the bc plane, with a harmonic mean of 58. Their band comes within 0.02 eV of that edge at the zone-boundary point k = (1, 0, −0.5), where the gap counts as direct. Their density-of-states mass, with all bands and valleys, is 28.9 mₑ. At the edge's own wavevector, the next band lies 0.13 eV higher. Among the states within 0.1 eV of the edge, that vertical distance falls to zero.", "HSE06 puts the conduction bottom at zone-boundary point k = (0.5, 0.5, 0), so the electrons' masses may differ from these.", "With spin–orbit coupling the conduction bottom is at the zone-boundary point k = (0.5, 0.5, 0), so the electrons' masses may differ from these.", "The gap of these bands, 0.93 eV, is well under HSE06's with spin–orbit coupling, 1.58, so their edges may be other states than the real ones, or have other shapes.", "The conduction band may be cerium's 4f, which r²SCAN misplaces.", "The remaining notes are on the crystal's structure and ground state.", "At its size, the gap in r²SCAN+rVV10 is typically 20 to 40% too narrow, by our tests, and can be under half the real one.", "Its Ce comes out tetravalent, with no moment, which is doubtful in a compound without N, O, F or Cl: in our tests Ce was trivalent in all 30 such compounds that had a gap and a measured structure, though most of their formulas ask for that. So the real crystal, if it exists, may have moments on Ce, and then a narrower gap or none, whatever the method's usual error."], "on_the_method": {"known_error": "We have no test on bands as narrow as its electrons', whose masses depend strongly on the functional, and whose real carriers often hop as small polarons."}}, "run_times": {"this_property": ["r²SCAN+rVV10 single point with band energies, 5 runs (9 atoms, 96 k-points): from 6 s (bands at 58 k-points) to 32 s (bands at 320 k-points) on 16 vCPUs, summing to 70 s.", "BoltzTraP2, band interpolation and Boltzmann transport (9 atoms, 10 bands, 510 irreducible k-points): 9 s on 4 vCPUs (AMD EPYC).", "Together these used 19 vCPU-minutes."]}}